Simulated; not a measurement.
{"formula": "KBrF6", "space_group": "R-3m", "property": "band gap under pressure", "method": {"name": "r²SCAN, from cells of slightly less and more volume with the shape and atoms relaxed, at 0 K", "program": "dft", "known_error": "In our tests of r²SCAN on nine mostly stiff crystals without moments, the gap's dE/d ln V was on average 1.0 eV from the measured one and its dE/dP 7 meV per GPa, though a soft crystal's error per GPa can be many times that."}, "notes": ["The remaining notes are on the crystal's structure and ground state.", "The gap of a halide in r²SCAN is typically 25 to 35% too narrow, by our tests."], "caution": "Some of these results are doubtful; see the notes after them.", "values": {"gap_slope_with_pressure_meV_per_GPa": -37.2, "gap_slope_with_log_volume_eV": 0.77, "least_direct_gap_slope_with_log_volume_eV": 0.8, "hydrostatic_bulk_modulus_GPa": 20.7}, "structure": {"cell": {"a": 7.581, "c": 7.284}, "sites": [["K", "3a", 0, 0, 0], ["Br", "3b", 0, 0, 0.5], ["F", "18h", 0.1149, 0.8851, 0.6538]], "relaxed_in": "r²SCAN", "starting_structure": "a calculated one from the Materials Cloud three-dimensional crystals database, as copied in the data set Massive Atomic Diversity"}, "ground_state": {"method": "r²SCAN", "program": "dft", "energy_above_hull_meV_per_atom": 0, "band_gap_eV": 4.09, "magnetic_order": "none"}, "notes_on_the_results": {"notes": ["With 2% less and more volume (steps of 0.02 in ln V), and the shape and atoms relaxed, the pressure changes by +0.45 and −0.38 GPa, which is a bulk modulus of 20.7 GPa. Each 1% of volume changes a by 0.33% and c by 0.34%.", "The r²SCAN gap changes by −15 meV when squeezed and by +15 meV when stretched, so dE/d ln V is 0.77 eV and dE/dP is −37.2 meV per GPa.", "The least direct gap changes by −16 meV when squeezed and by +16 meV when stretched, so its dE/d ln V is 0.80 eV and its dE/dP is −38.6 meV per GPa.", "A slope of under 1 eV in the volume is within the method's error, so even its sign is unsure."]}, "run_times": {"this_property": ["r²SCAN relaxation in a fixed cell, 5 runs (8 atoms, 320 k-points): from 8 s (1 step) to 12 s (3 steps) on 4 vCPUs (AMD EPYC), summing to 49 s.", "r²SCAN single point with band energies, 3 runs (8 atoms, bands at 31 k-points): from 6 s (100 k-points) to 6 s (108 k-points) on 4 vCPUs (AMD EPYC), summing to 18 s.", "Together these used 4.5 vCPU-minutes."]}}